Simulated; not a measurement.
{"formula": "SrCaO2", "space_group": "I4_1/amd", "property": "elastic stiffness", "method": {"name": "r²SCAN, from the stresses under strains of about 1% with the atoms relaxed, at 0 K", "program": "dft", "known_error": "In our tests of r²SCAN on semiconductors and insulators without moments, the bulk modulus was typically 6% from the measured one (167 crystals), and the shear modulus 4%, mostly too high (57)."}, "notes": ["The constants are the independent ones, in Voigt's notation, with x along a and y in the plane of a and b.", "The first three moduli are a polycrystal's, as Hill's means of Reuss's and Voigt's bounds, and they give the sound speeds and the Debye temperature. The hydrostatic bulk modulus is a single crystal's, in the limit of zero pressure. The minimum conductivity is Cahill's estimate of what vibrations alone would carry in the same solid fully disordered, at high temperature, and isn't the crystal's.", "An elastically stable crystal can still have unstable vibrations.", "The remaining notes are on the crystal's structure and ground state.", "The gap in r²SCAN is typically 20 to 30% too narrow, by our tests."], "caution": "The crystal's structure or ground state is in some doubt; see the notes after the results.", "values": {"bulk_modulus_GPa": 104, "shear_modulus_GPa": 68.0, "young_modulus_GPa": 167, "poisson_ratio": 0.23, "elastically_stable": true, "elastic_constants_GPa": {"C11": 200, "C12": 52.3, "C13": 54.8, "C33": 210, "C44": 64.5, "C66": 63.2}, "density_g_per_cm3": 4.27, "hydrostatic_bulk_modulus_GPa": 104, "bulk_modulus_bounds_GPa": [104, 104], "shear_modulus_bounds_GPa": [67.8, 68.3], "universal_anisotropy_index": 0.03, "bulk_over_shear_modulus": 1.52, "young_moduli_along_x_y_z_GPa": [178, 178, 186], "linear_compressibilities_along_x_y_z_per_TPa": [3.31, 3.31, 3.03], "longitudinal_sound_speed_km_per_s": 6.74, "transverse_sound_speed_km_per_s": 3.99, "mean_sound_speed_km_per_s": 4.42, "debye_temperature_K": 528, "minimum_lattice_thermal_conductivity_W_per_m_K": 1.3}, "structure": {"origin_choice": 2, "cell": {"a": 5, "c": 9.926}, "sites": [["Sr", "4a", 0, 0.75, 0.125], ["Ca", "4b", 0, 0.25, 0.375], ["O", "8e", 0, 0.25, 0.1351]], "relaxed_in": "r²SCAN", "starting_structure": "a calculated one from the Alexandria database"}, "ground_state": {"method": "r²SCAN", "program": "dft", "energy_above_hull_meV_per_atom": 35, "magnetic_order": "none"}, "notes_on_the_results": {"notes": ["The remaining notes are on the crystal's structure and ground state.", "Another structure of this formula, one from Alexandria in space group R-3m, lies 6 meV per atom below the crystal."]}, "run_times": {"this_property": ["r²SCAN relaxation in a fixed cell for the elastic constants, 4 runs (8 atoms, 128 k-points): from 9 s (3 steps) to 14 s (4 steps) on 4 vCPUs (AMD EPYC), summing to 46 s."]}}